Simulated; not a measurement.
{"formula": "Li3AgZr2S6", "space_group": "C2/m", "property": "refractive index and optical absorption", "method": {"name": "r²SCAN by independent particles, moved to HSE06's gap, without excitons, local fields, phonons or spin–orbit coupling", "program": "dft", "known_error": "In our tests on 54 crystals with direct gaps over 1.2 eV, it missed the refractive index measured below the gap by 3% on average, while Abbe numbers were about a quarter too high, and absorption near the edge was often only half the measured."}, "notes": ["The onsets share the error of HSE06's gap. In our tests on nine compounds of Cu with an early transition metal, HSE06 was usually too wide, by 0.3 eV on average, and in two such oxides of Ag it was within 0.25.", "Coordinates of k are in the reciprocal axes of the conventional cell.", "The remaining notes are on the crystal's structure and ground state.", "r²SCAN puts Cu's and Ag's filled d levels too high, so such a compound's gap is typically 0.6 to 1.1 eV too narrow, and can close."], "caution": "Some of these results are doubtful; see the notes after them.", "structure": {"cell": {"a": 16.332, "b": 3.706, "c": 7.576, "beta": 103.86}, "sites": [["Li", "2a", 0, 0, 0], ["Li", "4i", 0.3403, 0, 0.6695], ["Ag", "2c", 0, 0, 0.5], ["Zr", "4i", 0.3464, 0, 0.1808], ["S", "4i", 0.1711, 0, 0.0679], ["S", "4i", 0.1778, 0, 0.6024], ["S", "4i", 0.4979, 0, 0.2368]], "relaxed_in": "r²SCAN", "starting_structure": "a calculated one from the Alexandria database"}, "values": {"refractive_index_at_long_wavelengths": 2.64, "electronic_permittivity": 6.99, "refractive_index_at_589_nm": 2.95, "refractive_index_at_589_nm_by_polarisation": {"along c": 2.77, "perpendicular to the bc plane": 3.01, "along b": 3.07}, "birefringence_at_long_wavelengths": 0.184, "birefringence_at_589_nm": 0.303, "abbe_number": null, "onset_of_direct_absorption_at_1_per_μm_eV": 1.97, "onset_above_band_gap_eV": 0.71, "onset_of_direct_absorption_at_10_per_μm_eV": 2.76, "direct_absorption_at_589_nm_per_μm": 1.8, "efficiency_of_an_ideal_solar_cell_0.5_μm_thick_by_direct_absorption_percent": 17.2}, "ground_state": {"method": "r²SCAN", "program": "dft", "energy_above_hull_meV_per_atom": 40, "magnetic_order": "none"}, "notes_on_the_results": {"notes": ["Every transition is moved up by 0.57 eV, which makes the least direct gap 1.38 eV, as in HSE06. The band gap in HSE06 is 1.26 eV, and without phonons nothing is absorbed between the two.", "The transition across r²SCAN's least direct gap, at the zone-boundary point k = (1, 0, 0), is forbidden or nearly so: its Kane energy 2|p|²/m is under 0.01 eV. The first transition at that point whose mean Kane energy is 1 eV or more lies 1.44 eV higher.", "Direct absorption that is under 1 per μm, but can still matter in a thick piece, begins at the least direct gap of 1.38 eV.", "Some polarisation reaches 1 per μm at 1.44 eV, but from 1.49 to 1.88 eV none does, and only at 2.24 eV do they all. The first polarisation lies along b and the last at 36° from c, 90° apart. In between, the strongest absorption falls back to 0.52 per μm, at 1.71 eV.", "Up to 8 eV, the mean ε₂, smoothed by 0.1 eV, has peaks of 6.4 at 3.5 eV, 6.7 at 4.3 eV and 10 at 6.4 eV.", "Light of 589 nm lies above the direct gap, so the index there is the real part of a complex one, which we haven't tested and which can change fast with the wavelength. The mean index rises by 0.2358 from 656 to 486 nm, for an Abbe number of 8.3, which doesn't count, since the crystal absorbs at or near those wavelengths.", "Sunlight (AM1.5G) offers 37.3 mA/cm² above the band gap of 1.26 eV, of which a film 500 nm thick on a mirror, with no reflection at its front, absorbs 19.9 by direct transitions. With only the radiative loss of a perfect absorber with that gap, a film's efficiency would be 17.2%.", "A weaker band lies below the main absorption, and the onset at 1 per μm may be either's."]}, "run_times": {"this_property": ["HSE06 single point with band energies (12 atoms, 80 k-points, bands at 3 k-points): 29 s on 16 vCPUs (Intel Xeon).", "r²SCAN single point with independent-particle optics (12 atoms, 160 k-points, 80-point k-mesh for the optics, 99 bands, k·p interpolation between the k-points): 82 s on 4 vCPUs (Intel Xeon).", "r²SCAN single point with independent-particle optics (12 atoms, 160 k-points, 1 k-point for the optics, 27 empty bands): 30 s on 4 vCPUs (Intel Xeon).", "Together these used 15 vCPU-minutes."]}}